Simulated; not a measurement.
{"material": "amorphous Si₇₀Sr₃₀ oxynitride with 67% N", "nominal_atomic_percent": {"N": 37.53, "O": 18.48, "Si": 30.79, "Sr": 13.2}, "how_its_cells_were_made": "The learned potential PET-MAD-S 1.6 cooled 6 melts of about 100 atoms (starting temperature 3800 to 4300 K) at 84 to 95 K/ps, with its pressure corrected to DFT's, to 45% of their starting temperature, and then to 300 K in a few ps. VASP, in r²SCAN+rVV10 without spin, then relaxed each glass's atoms and volume at 0 K. Springs kept the hot anions from pairing. So fast a quench leaves more disorder than a real glass has, and the composition may really crystallise or unmix.", "cell": "Number 2 of 6. One cell's values scatter about the glass's.", "atoms_in_the_cell": {"N": 38, "O": 19, "Si": 31, "Sr": 14}, "structure": {"method": "A learned potential's quench, last relaxed in r²SCAN+rVV10 by our DFT code.", "cubic_cell_side_angstrom": 11.228, "positions_angstrom": {"N": [[7.73, 7.06, 0.18], [1.75, 2.17, 9.3], [11.21, 0.13, 5.34], [10.32, 4.01, 3.11], [2.81, 2.86, 0.65], [4.44, 2.13, 10.14], [5.88, 11.0, 2.2], [4.23, 6.24, 8.61], [9.03, 10.42, 3.78], [1.97, 4.9, 10.02], [3.84, 6.15, 4.57], [0.05, 3.23, 0.5], [8.67, 0.69, 6.12], [1.29, 5.19, 1.64], [5.22, 8.74, 3.95], [9.51, 6.14, 4.93], [5.6, 2.76, 1.28], [10.78, 1.57, 7.8], [8.85, 3.72, 8.13], [0.64, 10.1, 2.98], [0.13, 8.45, 9.66], [3.21, 3.86, 7.69], [7.5, 4.67, 1.93], [1.53, 10.76, 8.5], [10.39, 3.49, 5.68], [10.13, 10.06, 7.63], [10.62, 8.62, 5.26], [7.88, 3.97, 4.62], [2.06, 1.51, 6.55], [4.49, 5.01, 11.15], [7.85, 3.97, 10.81], [5.95, 3.9, 8.58], [7.73, 9.86, 0.41], [4.8, 1.55, 7.37], [2.71, 7.68, 6.69], [8.07, 1.53, 1.19], [5.3, 8.42, 1.19], [3.73, 3.09, 5.11]], "O": [[8.03, 9.23, 5.98], [6.48, 0.1, 4.96], [9.34, 7.48, 7.52], [5.34, 4.86, 6.34], [6.6, 6.4, 4.14], [9.84, 5.58, 0.78], [10.71, 7.41, 2.9], [2.92, 7.24, 10.95], [0.41, 4.11, 7.99], [2.36, 8.16, 3.87], [5.39, 4.29, 3.6], [4.56, 8.97, 8.31], [1.02, 6.36, 5.05], [3.38, 10.02, 2.38], [1.7, 1.61, 3.76], [2.63, 10.67, 4.81], [7.07, 1.87, 9.16], [5.44, 7.48, 6.36], [2.5, 0.28, 11.16]], "Si": [[0.29, 9.72, 8.65], [5.04, 9.56, 2.46], [5.44, 2.19, 8.81], [1.85, 3.79, 8.75], [2.86, 1.7, 10.54], [5.28, 7.3, 4.71], [3.45, 5.9, 10.2], [4.17, 7.61, 7.54], [2.49, 7.14, 5.15], [7.22, 0.04, 1.28], [1.24, 1.11, 8.05], [9.52, 8.78, 6.58], [1.58, 4.06, 0.38], [9.55, 4.48, 4.57], [4.48, 4.56, 4.95], [7.97, 10.73, 5.14], [2.2, 9.73, 3.48], [7.53, 3.54, 9.16], [8.19, 5.45, 0.56], [6.95, 4.8, 3.52], [10.31, 3.25, 7.32], [10.68, 10.09, 4.21], [3.5, 2.44, 6.67], [4.48, 3.37, 0.22], [10.8, 7.08, 4.46], [4.67, 4.77, 7.88], [7.19, 3.07, 1.03], [6.82, 8.42, 0.56], [10.87, 4.5, 1.62], [1.56, 0.72, 5.1], [10.16, 0.37, 6.73]], "Sr": [[4.7, 10.34, 6.25], [4.39, 1.61, 3.02], [0.55, 7.46, 0.79], [3.41, 9.51, 10.32], [7.73, 5.87, 6.64], [0.56, 6.63, 7.85], [3.92, 6.37, 1.9], [9.33, 1.77, 3.69], [9.73, 2.03, 10.3], [6.94, 2.31, 6.22], [1.32, 3.94, 4.32], [8.88, 8.61, 9.65], [8.33, 8.03, 3.22], [0.98, 0.99, 1.59]]}}, "density": {"method": "The volume that VASP's r²SCAN+rVV10 gave after the learned potential's quench.", "known_error": "It was 4% from the measured density (root mean square) in 45 oxide glasses and dense films.", "g_per_cm3": 3.44}, "thermal_conductivity": {"method": "Calculated by the harmonic theory of Allen and Feldman, in r²SCAN+rVV10 without spin, by our plane-wave PAW DFT code. That relaxed the cell's atoms again at its volume, to 0.003 eV/Å, and found its force constants by perturbation theory, at 500 eV and Γ. They were interpolated to 4×4×4 wavevectors, with the long-ranged forces of the Born charges. A mode's diffusivity sums its couplings to the others by the heat flux, and we gave that sum's delta function a Gaussian's standard deviation of 1.4 meV, which is four spacings of the lower half of the modes. The modes have Bose–Einstein statistics, and the structure is frozen at every temperature. Anharmonicity, the long free paths of sound waves, any electrons' heat and a film's interfaces are left out.", "known_error": "It usually reads low, and it failed its check on films. For about 55 bulk oxide glasses at room temperature, it gave a median 0.8 of the measured value, and 0.65 to 1.1 for eight in ten. About a quarter of those were measured as diffusivities, which we multiplied by our own heat capacities. For 19 oxide and nitride films the median was 0.8 too, but that range was 0.5 to 1.6, and it predicted the changes between one laboratory's films no better than assuming none. In–Zn and In–Ga–Zn oxides read 0.45 to 0.75, and no oxide of Hf or Zr could be checked. Other temperatures are nearly unchecked, and the cold values can be much lower still, as Si₃N₄'s was at 100 K.", "at_300_k_w_per_m_k": 0.742, "along_x_y_and_z_at_300_k_w_per_m_k": [0.787, 0.729, 0.709], "by_temperature_w_per_m_k": {"100 K": 0.35, "150 K": 0.497, "200 K": 0.604, "250 K": 0.683, "300 K": 0.742, "400 K": 0.821, "500 K": 0.869, "600 K": 0.899}}, "dielectric_response": {"method": "Perturbation theory in r²SCAN+rVV10 by our DFT code, on a shifted 2×2×2 mesh, with the ions' part from the harmonic modes at Γ. One soft mode can dominate that part in a cell.", "known_error": "These weren't themselves checked against measurements. In 356 oxide cells both constants were a median 2% above those of a method in VASP, whose static constant erred by about 25% against measured oxides. That one was 1.6 to 1.8 times too high for five of nine films with much La or Zr, and only 0.4 to 0.6 of the four highest measured constants, those of Nb₂O₅, SrTa₂O₆, LaLuO₃ and a bismuth borate.", "electronic_dielectric_constant": 3.53, "static_dielectric_constant": 10.9, "mean_born_charges_e": {"N": -2.34, "O": -2.01, "Si": 2.98, "Sr": 2.47}}, "run_times": ["r²SCAN+rVV10 relaxation, perturbation theory with a field and Allen–Feldman sums in our DFT code (102 atoms): 467 s on 16 vCPUs (AMD EPYC)."]}